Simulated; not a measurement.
{"material": "amorphous Ge₃₆Te₃₉S₂₅", "family": "selector and phase-change alloys", "design": {"base": "Te", "second": "Ge", "second_percent": 36, "third": "S", "third_percent": 25, "fourth": null, "fourth_percent": 0}, "nominal_atomic_percent": {"Ge": 36.0, "S": 25.0, "Te": 39.0}, "method": "One cell of this glass, which learned potentials quenched from the melt and DFT then relaxed. One cell's values scatter about the glass's. The melts were cooled under a load, which was chosen to bring six trial glasses near their measured densities. So fast a quench leaves more disorder than a real glass has, and the composition may really crystallise or unmix. VASP then calculated the cells in r²SCAN+rVV10 at one k-point, without spin. A cell counts as relaxed if no force is over 0.15 eV/Å. A learned potential proposes how the ions follow a strain or a field, and directions in which it slides are pinned. That can leave one cell's modulus a fifth too high. The moduli are Voigt's averages, an upper bound. Neighbours are counted within 0.4 Å of the sum of their covalent radii but not across four-membered rings, and their means are over the atoms. The mean bond length averages each kind of bond's median. The formation energy is from the elements' crystals and molecules, whose runs had their own cutoff and k-meshes, with no correction. The electrons' responses are plain r²SCAN's. The spectrum is of independent electrons on a finer mesh, with the empty bands raised by HSE06's shift. Tauc's line is fitted where α is 100,000 to 400,000 per cm. The index is at 1550 nm, from that spectrum alone. The index leaves out the defects' absorption, below the Tauc gap or under 0.25 eV in r²SCAN. A nearly gapless cell's index can be a fifth from the others'.", "check_against_measurements": {"summary": "Against measurements on chalcogenide films and glasses, this method's mean error, and its root-mean-square error in a change, were: density 3% low and 4% (32 cases, and 1 with no value); Young's modulus 14% low and 20% (32 cases); index 7% high and 11% (18 cases); dielectric constant κ 4% high and 24% (8 cases, and 2 with no value); Tauc gap 22% low and 29% (27 cases). Over amorphous materials of all sorts, they were 1% high and 2% for 50 bond lengths, and 1% high and 13% for 53 coordination numbers. Between like materials the Tauc gap did no better than predicting no change. There were too few cases to judge dielectric constant κ. No formation energy or thermal conductivity was compared.", "properties": {"density": {"bar": "met", "least_change_taken_as_resolved": "10%"}, "Young's modulus": {"bar": "missed, with an error in a change of 20%, against a bar of 13% and 44% for predicting no change", "least_change_taken_as_resolved": "22%"}, "refractive index": {"bar": "missed, with an error in a change of 11%, against a bar of 3.5% and 22% for predicting no change", "least_change_taken_as_resolved": "13%"}, "mean bond length": {"bar": "missed, with an error in a change of 2.7% among films, against a bar of 2% and 22% for predicting no change", "least_change_taken_as_resolved": "4%"}, "mean coordination number": {"bar": "missed, with an error in a change of 13% (15% among films), against a bar of 10% and 69% for predicting no change", "least_change_taken_as_resolved": "17%"}}, "failed": {"Tauc gap, between like materials": "an error in a change of 29%, against a bar of 9% and 24% for predicting no change"}}, "atoms_in_the_cell": {"Ge": 36, "S": 25, "Te": 39}, "density_g_per_cm3": 4.566, "youngs_modulus_gpa": 24.73, "mean_coordination": 2.74, "mean_bond_length_angstrom": 2.51, "formation_energy_ev_per_atom": -0.066, "static_dielectric_constant": 18.441, "refractive_index": 3.406, "tauc_gap_ev": 0.769, "bulk_modulus_gpa": 18.313, "shear_modulus_gpa": 9.699, "electronic_dielectric_constant": 10.429, "hse06_gap_between_levels_at_gamma_ev": 1.072, "failures": [], "structure_from_the_learned_potential": {"cubic_cell_side_angstrom": 14.469, "positions_angstrom": {"Ge": [[5.787, 5.912, 1.702], [6.969, 9.611, 2.894], [1.022, 2.03, 3.738], [6.251, 14.309, 13.62], [3.783, 12.66, 11.423], [8.987, 4.658, 0.876], [2.075, 12.153, 9.616], [4.405, 12.501, 2.592], [6.349, 13.054, 11.384], [11.98, 7.395, 0.565], [13.95, 9.08, 3.119], [11.716, 7.416, 5.346], [7.829, 1.421, 6.725], [10.029, 4.276, 7.216], [7.647, 13.361, 3.509], [12.858, 10.584, 8.823], [12.338, 11.077, 0.682], [11.002, 7.515, 9.767], [3.098, 4.23, 3.717], [4.911, 2.863, 8.031], [3.729, 5.199, 10.516], [3.938, 1.696, 11.171], [13.924, 13.624, 2.257], [8.222, 10.069, 10.415], [9.156, 1.841, 12.523], [6.212, 9.511, 8.997], [2.689, 8.813, 10.189], [13.522, 3.299, 6.604], [7.59, 0.442, 9.979], [10.724, 0.55, 7.972], [13.945, 13.96, 8.302], [5.51, 11.281, 5.977], [10.876, 14.234, 0.508], [2.459, 11.227, 3.351], [8.071, 6.764, 8.07], [12.547, 3.527, 14.343]], "S": [[2.636, 0.091, 11.942], [3.27, 1.981, 3.862], [4.883, 8.908, 10.707], [12.14, 10.446, 2.796], [4.82, 0.94, 9.216], [12.411, 9.264, 13.856], [14.167, 1.352, 5.362], [7.622, 13.975, 7.799], [11.336, 3.256, 5.756], [10.569, 12.127, 14.276], [5.604, 10.86, 1.628], [7.063, 4.038, 1.843], [2.475, 3.31, 10.759], [0.851, 4.234, 3.647], [7.35, 11.178, 12.166], [8.747, 2.754, 8.32], [6.313, 8.122, 7.26], [5.522, 11.507, 8.207], [0.559, 1.044, 1.747], [2.074, 10.191, 8.536], [3.67, 5.14, 1.756], [5.936, 2.437, 6.106], [14.112, 12.425, 0.373], [8.654, 5.596, 6.098], [11.762, 14.177, 2.581]], "Te": [[3.696, 5.645, 13.086], [6.074, 4.628, 9.54], [8.952, 4.507, 12.791], [8.423, 0.811, 0.564], [2.566, 3.663, 7.256], [11.947, 1.31, 13.018], [12.182, 5.795, 12.91], [9.094, 7.933, 11.56], [3.577, 9.76, 5.188], [9.661, 7.09, 1.915], [13.282, 8.445, 10.436], [3.338, 11.166, 13.491], [11.024, 3.508, 2.049], [0.591, 12.682, 4.416], [6.349, 7.237, 3.872], [5.204, 13.655, 4.863], [1.409, 9.556, 12.368], [5.762, 2.321, 12.916], [10.171, 13.798, 10.495], [2.108, 6.577, 9.068], [0.68, 3.586, 14.327], [10.105, 11.384, 9.02], [14.0, 12.503, 10.536], [13.084, 1.864, 8.971], [0.631, 6.1, 13.08], [13.822, 9.199, 5.744], [9.169, 0.775, 4.64], [3.862, 5.602, 5.746], [5.777, 7.34, 13.984], [13.464, 6.611, 2.521], [8.013, 10.893, 4.986], [13.959, 6.414, 6.349], [1.668, 9.349, 1.777], [8.478, 9.275, 0.745], [12.21, 13.006, 6.681], [1.994, 13.917, 7.703], [11.225, 4.933, 9.468], [10.239, 8.575, 7.519], [4.357, 0.021, 0.959]]}}, "structure_relaxed_by_dft": {"cubic_cell_side_angstrom": 14.505, "positions_angstrom": {"Ge": [[6.002, 6.171, 1.925], [7.308, 9.957, 2.761], [1.08, 2.065, 3.579], [6.334, 14.338, 13.686], [3.724, 12.668, 11.479], [9.06, 4.749, 0.939], [2.094, 12.118, 9.621], [4.461, 12.485, 2.673], [6.35, 13.055, 11.47], [11.996, 7.441, 0.551], [14.019, 9.07, 3.232], [12.146, 6.942, 5.256], [7.817, 1.388, 6.742], [9.921, 4.309, 7.224], [7.615, 13.601, 3.284], [12.862, 10.635, 8.704], [12.09, 11.049, 0.951], [10.981, 7.583, 9.575], [3.228, 4.224, 3.754], [4.92, 2.832, 8.134], [3.751, 5.181, 10.682], [3.882, 1.658, 11.207], [13.799, 13.655, 2.423], [8.198, 10.1, 10.446], [9.103, 2.034, 12.381], [6.091, 9.661, 9.179], [2.705, 8.84, 10.368], [13.331, 3.203, 6.49], [7.68, 0.362, 10.066], [10.665, 0.423, 8.041], [14.024, 13.975, 8.174], [5.883, 10.904, 6.079], [11.19, 14.159, 0.47], [2.523, 11.208, 3.459], [8.002, 6.828, 8.185], [12.531, 3.603, 14.069]], "S": [[2.518, 0.079, 11.901], [3.326, 1.962, 3.842], [4.839, 9.105, 10.993], [12.106, 10.282, 3.041], [4.823, 0.899, 9.275], [12.407, 9.353, 14.01], [14.223, 1.462, 5.264], [7.801, 13.961, 7.841], [11.209, 3.363, 5.65], [10.22, 12.017, 0.35], [5.757, 11.008, 1.551], [7.22, 4.273, 2.137], [2.462, 3.309, 10.742], [1.024, 4.266, 3.342], [7.491, 11.237, 12.255], [8.758, 2.702, 8.344], [6.138, 8.136, 7.536], [5.353, 11.565, 8.339], [0.484, 0.964, 1.704], [2.033, 10.105, 8.647], [3.862, 5.504, 1.997], [5.896, 2.374, 6.196], [13.804, 12.449, 0.496], [8.465, 5.596, 6.185], [11.702, 14.123, 2.863]], "Te": [[3.765, 5.561, 13.271], [6.111, 4.595, 9.678], [8.666, 4.658, 12.935], [8.537, 0.892, 0.34], [2.583, 3.646, 7.344], [11.806, 1.908, 12.298], [12.296, 5.984, 12.919], [9.091, 7.882, 11.43], [3.496, 9.781, 5.314], [9.733, 7.21, 1.976], [13.225, 8.504, 10.384], [2.939, 11.469, 13.677], [11.118, 3.406, 1.813], [0.582, 12.654, 4.445], [6.704, 7.684, 3.943], [5.36, 13.412, 4.937], [1.325, 9.519, 12.469], [5.632, 2.284, 12.99], [10.236, 13.724, 10.591], [2.136, 6.602, 9.25], [0.612, 3.477, 14.19], [10.037, 11.363, 8.923], [14.018, 12.564, 10.434], [13.203, 1.898, 8.841], [0.896, 6.139, 13.258], [14.047, 8.876, 5.811], [9.111, 0.953, 4.591], [3.842, 5.565, 5.845], [5.948, 7.479, 14.141], [13.527, 6.606, 2.478], [8.878, 11.37, 4.202], [14.171, 5.709, 6.435], [1.579, 9.498, 1.762], [8.371, 9.09, 0.44], [12.196, 13.031, 6.608], [2.056, 13.762, 7.598], [11.116, 4.974, 9.443], [10.163, 8.657, 7.361], [4.261, 14.317, 0.829]]}}, "run_times": ["melt and quench on a learned NEP in LAMMPS, and an anneal on PET-MAD-S 1.6, 6 runs (100 atoms): 793 to 1,408 s each on 4 vCPUs (AMD EPYC).", "r²SCAN+rVV10 relaxation in VASP, 6 runs (100 atoms): 417 to 1,208 s each on 16 vCPUs (AMD EPYC, Intel Xeon).", "r²SCAN response to a field in VASP, 4 runs (100 atoms): 1,282 to 2,529 s each on 16 vCPUs (AMD EPYC, Intel Xeon).", "r²SCAN+rVV10 force constants in VASP, 4 runs (100 atoms): 491 to 1,435 s each on 16 vCPUs (AMD EPYC, Intel Xeon).", "r²SCAN+rVV10 elastic constants in VASP, 6 runs (100 atoms): 527 to 1,239 s each on 16 vCPUs (AMD EPYC, Intel Xeon).", "HSE06 levels in VASP, 4 runs (100 atoms): 141 to 199 s each on 16 vCPUs (AMD EPYC, Intel Xeon).", "r²SCAN optical spectrum in VASP, 4 runs (100 atoms): 465 to 696 s each on 16 vCPUs (AMD EPYC, Intel Xeon)."]}